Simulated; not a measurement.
{"formula": "SbPO4", "space_group": "P2_1/m", "property": "point defect", "of": {"defect": "Fe on Sb's site"}, "method": {"name": "r²SCAN+rVV10 supercell at one k-point, searched from several starting structures in PBEsol, corrected for its size, and set against HSE06's band edges", "program": "VASP 6.6.1, with our DFT code for the band edges and the permittivity, and pydefect 0.10.1 for the correction", "known_error": "Twenty-nine levels of Ti to Cu, nearly all in tetrahedral semiconductors, were 0.2 eV from measured ones on average, but both in gaps of over 3.5 eV were 0.8 too high; formation energies were 0.5 eV off for Schottky and Frenkel pairs, nearly all in halides, and a like calculation of neutral oxygen vacancies was 0.8 eV off."}, "notes": ["Charges from +3 to −3 were calculated, in a supercell of 48 atoms whose images lie 9.5 Å apart. There, at one mean-value k-point, away from Γ, VASP relaxed 38 defect structures with PBEsol, and then, with r²SCAN+rVV10, the best at each charge that the defect held. A relaxation stops, often at its first step in the second functional, once it is predicted to gain under 4 meV more in the first or 8 meV in the second, and that gain is counted. One that runs out of steps may have up to 50 meV left. The size correction (after Kumagai and Oba) uses a static permittivity of 6 to 33 by axis.", "Only the nearest neighbours are listed, so longer bonds may be left out.", "The remaining notes are on the crystal's structure and ground state.", "The gap in r²SCAN+rVV10 is typically 20 to 30% too narrow, by our tests."], "caution": "Some of these results are doubtful; see the notes after them.", "values": {"stable_charges": null, "transition_levels": null, "formation_energy_with_fermi_level_at_valence_band_top_eV": null, "formation_energy_with_fermi_level_in_mid_gap_eV": null}, "structure": {"cell": {"a": 4.728, "b": 6.761, "c": 5.069, "beta": 94.91}, "sites": [["Sb", "2e", 0.2044, 0.25, 0.1733], ["P", "2e", 0.7227, 0.25, 0.6083], ["O", "2e", 0.3948, 0.25, 0.5523], ["O", "2e", 0.8277, 0.25, 0.3251], ["O", "4f", 0.1758, 0.5698, 0.2301]], "relaxed_in": "r²SCAN+rVV10", "starting_structure": "a calculated one from the Materials Project"}, "ground_state": {"method": "r²SCAN+rVV10", "program": "our DFT code", "energy_above_hull_meV_per_atom": 0, "magnetic_order": "none"}, "notes_on_the_results": {"notes": ["The band edges are HSE06's, by our DFT code, 5.5 eV apart. Aligned by the mean electrostatic potential, HSE06's valence-band top lies 0.52 eV below r²SCAN+rVV10's, and its conduction-band bottom 0.38 eV above r²SCAN+rVV10's, whose gap is 4.56 eV with the supercell's settings. These values leave out spin–orbit coupling, which narrows the ground state's gap by 0.03 eV. Unless it is said below, a deep level stays put while those edges move, so its depth changes by that edge's shift.", "The defect's levels aren't settled, since at a charge of +3 and +2 the whole cell rearranged. Started from the same rearrangement, the perfect supercell gains nothing that matters in PBEsol, so the rearrangement is the defect's own, and reaches too far for this cell.", "The study goes on without counting those runs of the defect, so none of the numbers below is settled. That leaves no calculated state at a charge of +3 and +2, though one there may be stable. It may lie far lower, so any formation energy below may be far too high, and any charge beyond those that were calculated is a guess. As the Fermi level rises through the gap, the defect's charge goes from +1 to 0, then −1, then −3. (+1/0) lies 0.62 eV above the valence-band top and 4.84 eV below the conduction-band bottom. (0/−1) lies 2.43 eV above the valence-band top and 3.03 eV below the conduction-band bottom. (−1/−3) lies 4.95 eV above the valence-band top and 0.52 eV below the conduction-band bottom. It takes more than one electron at once, but there the charge −2 lies 0.02 eV higher, so near that a negative U isn't shown.", "At a charge of −1, with four unpaired electrons and 94% of the atoms' spin on one Fe, it has 4 O at 1.98 to 2.02 Å, where Sb had 4 O at 2.00 to 2.19 Å, and lies 0.5 Å off the site. At a charge of 0, with five unpaired electrons and 86% of the atoms' spin on one Fe, it has 4 O at 1.86 to 1.96 Å, where Sb had 4 O at 2.00 to 2.19 Å, and lies 0.5 Å off the site. At a charge of +1, with four unpaired electrons and 75% of the atoms' spin on one Fe, it has 4 O at 1.85 to 1.90 Å, where Sb had 4 O at 2.00 to 2.19 Å, and lies 0.7 Å off the site, and 2 O atoms have moved 0.7 Å towards the defect's site. At a charge of −3, with four unpaired electrons and 92% of the atoms' spin on one Fe, it has 4 O at 1.98 to 2.22 Å and 1 P at 2.32 Å, where Sb had 4 O at 2.00 to 2.19 Å, and lies 1.0 Å off the site, and one O atom has moved 1.5 Å off its site.", "Formation energy, not settled: 1.02 eV with the Fermi level in mid-gap (0.70 eV at the valence-band top and −2.74 eV at the conduction-band bottom), under the conditions of growth that favour the defect most, with chemical potentials, counted from the elements at 0 K, of −1.52 eV for Fe and −1.06 eV for Sb, in equilibrium with solid FePO₄ from the Materials Project. Where the energy is below zero, the defect would form until it had moved the Fermi level.", "At a charge of 0 the defect can capture an electron from the conduction-band bottom, which frees 3.03 eV. Its luminescence isn't settled, since its levels aren't, so these numbers are only for information. The atoms then move, by 2.6 amu^½ Å in mass-weighted distance, and give 0.97 eV to phonons, so the emission peaks at 2.06 eV. Of that relaxation, 0.46 eV is the correction for the cell's size, mostly for the ions' polarisation beyond it. The motion and its forces are only those within the cell. By the forces that set off that motion, the phonons' mean energy is 95 meV, and so the Huang–Rhys factor is 10. That makes the band 0.71 eV wide at half its height in the cold, and 0.73 eV at 300 K. The two states' parabolas cross 1.1 eV up, which is the classical barrier to capture without light. Any error in HSE06's gap passes into these energies.", "At a charge of +3 and −3 at least one starting structure didn't settle, or rearranged the whole cell, and is left out. Where Fe has a partly filled d or f shell, its levels are less sure, since r²SCAN misplaces such a shell.", "These further numbers aren't settled. States at a charge of +3 and +2 aren't counted, since the whole cell rearranged. If they are counted, then by r²SCAN+rVV10's own states, at +3, +2, +1, 0, −1, −2 and −3, (+2/0) lies 0.66 eV above the valence-band top, and the uncounted state at a charge of +3 misses being stable by 2.62 eV."]}, "run_times": {"this_property": ["Our DFT code, r²SCAN single point, 2 runs (12 atoms): 7 s (60 k-points) and 16 s (240 k-points) on 4 vCPUs (AMD EPYC).", "Our DFT code, r²SCAN single point with band energies (12 atoms, 60 k-points, bands at 128 k-points): 8 s on 16 vCPUs (AMD EPYC).", "Our DFT code, r²SCAN single point with band energies, 2 runs (12 atoms): 8 s (108 k-points, bands at 4 k-points) and 10 s (60 k-points, bands at 29 k-points) on 4 vCPUs (AMD EPYC).", "Our DFT code, HSE06 single point with band energies (12 atoms, 45 k-points, bands at 6 k-points): 54 s on 16 vCPUs (AMD EPYC).", "Our DFT code, r²SCAN DFPT Γ-point phonons, permittivity and Born charges with their ground state (12 atoms, 60 k-points, further k-points of its own for the field's response): 22 s on 16 vCPUs (AMD EPYC).", "pydefect, finite-size charge corrections, 42 runs: 1 to 4 s each on 4 vCPUs, summing to 96 s.", "Its runs, timed or not, include those on the perfect crystal, and any on an element, but not those behind its hull of competing phases."]}}